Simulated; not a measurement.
{"formula": "Mg2Co5B4", "space_group": "Fmmm", "property": "plasma frequency and Fermi velocity", "method": {"name": "r²SCAN", "program": "The DFT code and BoltzTraP2 26.3.1", "known_error": "In our tests on 28 metals, its plasma frequencies missed the measured ones by 13% in the median and were mostly too high, most of all in the magnets Fe and FeSn, at 1.7 and 2.6 times the measured."}, "notes": ["BoltzTraP2 interpolated the bands from 313 irreducible k-points. The sums over the Fermi surface are at 300 K, without spin–orbit coupling. The plasma frequency is Drude's, unscreened. All electrons are taken to have one mean free path λ, which isn't calculated. Correlations that make electrons heavier are left out.", "These are the figures of the magnetic order that is given, and can change much with that order.", "The remaining notes are on the crystal's structure and ground state.", "r²SCAN puts the magnetic metals Cr, Fe and Co too low in energy beside many of their compounds, so one that has been made can seem unstable, most of all where that element is among its competing phases.", "r²SCAN can give a metal moments that are too large, or that the real one lacks, and can choose the wrong order."], "caution": "The crystal's structure or ground state is in some doubt; see the notes after the results.", "structure": {"cell": {"a": 4.847, "b": 8.772, "c": 10.521}, "sites": [["Mg", "8i", 0, 0, 0.3609], ["Co", "4a", 0, 0, 0], ["Co", "8e", 0.25, 0.25, 0], ["Co", "8f", 0.25, 0.25, 0.25], ["B", "16m", 0, 0.146, 0.1371]], "relaxed_in": "r²SCAN", "starting_structure": "a calculated one from the Alexandria database"}, "values": {"plasma_frequency_eV": 2.73, "rms_fermi_velocity_1e5_m_per_s": 3.55, "resistivity_times_mean_free_path_1e-16_ohm_m2": 25.5, "lowest_plasma_frequency_eV": 1.75, "highest_plasma_frequency_eV": 3.42, "resistivity_times_mean_free_path_along_best_axis_1e-16_ohm_m2": 16.8, "resistivity_times_mean_free_path_along_worst_axis_1e-16_ohm_m2": 51.8, "spin_polarisation_of_current_percent": -35}, "ground_state": {"method": "r²SCAN", "program": "dft", "energy_above_hull_meV_per_atom": 33, "magnetic_order": "ferromagnetic", "kind_of_order_is_decided_in_this_method": false}, "notes_on_the_results": {"notes": ["The plasma frequency is 3.42 eV along c, 2.75 along a and 1.75 along b, with a root mean square of 2.73.", "The resistivity times λ is 16.8 × 10⁻¹⁶ Ω m² along c, 26.0 along a and 51.8 along b, with a harmonic mean of 25.5.", "The mean plasma frequency is 1.55 eV for the majority spin and 2.24 eV for the minority spin, which add in squares. In these sums the two spins have 0.05 and 0.18 states per eV and atom, with root-mean-square velocities of 4.30 and 3.31 × 10⁵ m/s. With one relaxation time, the current's spin polarisation is 35%, in favour of the minority spin.", "The remaining notes are on the crystal's structure and ground state.", "The magnetic order is undecided, since the lowest states are too close to rank with confidence."]}, "run_times": {"this_property": ["r²SCAN single point with band energies, 3 runs (11 atoms, 864 k-points, spin-polarised): from 13 s (bands at 320 k-points) to 32 s (bands at 313 k-points) on 16 vCPUs (AMD EPYC), summing to 66 s.", "BoltzTraP2, band interpolation and Boltzmann transport, 2 runs (11 atoms, 10 bands): 7 s (136 irreducible k-points) and 7 s (313 irreducible k-points) on 4 vCPUs (AMD EPYC).", "Together these used 19 vCPU-minutes."]}}